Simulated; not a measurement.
{"formula": "AgMg2AlTe4", "space_group": "I-42m", "property": "point defect", "of": {"defect": "Si on Al's site"}, "method": {"name": "HSE06 supercell at one k-point, with the atoms held where r²SCAN+rVV10 left them after a search in PBEsol, and corrected for its size", "program": "VASP 6.6.1, with our DFT code for the band gap and the permittivities, and pydefect 0.10.1 for the correction", "known_error": "Twenty donors' levels were 0.13 eV from measured ones on average, but the eight deeper than 0.1 eV were 0.3 off and the worst 1.2."}, "notes": ["Charges from +1 to −3 were calculated, in a supercell of 48 atoms whose images lie 11.9 Å apart. There, at one mean-value k-point, away from Γ, VASP relaxed 23 defect structures with PBEsol, and then, with r²SCAN+rVV10, the best at each charge that the defect held. A relaxation stops, often at its first step in the second functional, once it is predicted to gain under 4 meV more in the first or 8 meV in the second, and that gain is counted. One that runs out of steps may have up to 50 meV left. The size correction (after Kumagai and Oba) uses a static permittivity of 8.0 to 8.1 by axis.", "Only the nearest neighbours are listed, so longer bonds may be left out.", "The remaining notes are on the crystal's structure and ground state.", "r²SCAN+rVV10 puts Cu's and Ag's filled d levels too high, so such a compound's gap is typically 0.6 to 1.1 eV too narrow, and can close.", "With spin–orbit coupling a gap in r²SCAN+rVV10 is usually too narrow, so it needn't be nearer the real one than the gap without."], "caution": "Some of these results are doubtful; see the notes after them.", "structure": {"cell": {"a": 6.402, "c": 12.414}, "sites": [["Ag", "2a", 0, 0, 0], ["Mg", "4d", 0, 0.5, 0.25], ["Al", "2b", 0, 0, 0.5], ["Te", "8i", 0.2378, 0.2378, 0.3794]], "relaxed_in": "r²SCAN+rVV10", "starting_structure": "a calculated one from the Alexandria database"}, "values": {"host_band_gap_eV": 2.68, "stable_charges": [1, 0, -1], "transition_levels": [{"charges": "+1/0", "above_valence_band_eV": 1.77, "below_conduction_band_eV": 0.9}, {"charges": "0/-1", "above_valence_band_eV": 1.92, "below_conduction_band_eV": 0.76}]}, "ground_state": {"method": "r²SCAN+rVV10", "program": "our DFT code", "energy_above_hull_meV_per_atom": 6, "magnetic_order": "none"}, "notes_on_the_results": {"notes": ["VASP then ran HSE06 on three of the defect's structures and on the perfect cell, with the atoms held. Those are the states that were stable in r²SCAN or might become so, and the hybrid hasn't tested any other charge. The valence-band top is the perfect cell's highest level, moved by r²SCAN's step from its k-point to the true top, and the gap of 2.7 eV is HSE06's by our DFT code. These values leave out spin–orbit coupling, which narrows the ground state's gap by 0.19 eV.", "As the Fermi level rises through the gap, the defect's charge goes from +1 to 0, then −1. (+1/0) lies 1.77 eV above the valence-band top and 0.90 eV below the conduction-band bottom. (0/−1) lies 1.92 eV above the valence-band top and 0.76 eV below the conduction-band bottom.", "Counting from the valence-band top, the study from r²SCAN+rVV10's energies, in the same gap, has (+1/0) at 1.68 eV; (0/−1) at 1.86 eV.", "At a charge of +1, it has 4 Te at 2.55 Å, where Al had 4 Te at 2.62 Å. At a charge of 0, with one unpaired electron and 87% of the atoms' spin on one Si and four Te, it has 4 Te at 2.66 Å, where Al had 4 Te at 2.62 Å. At a charge of −1, it has 3 Te at 2.66 Å, 2 Mg at 3.16 to 3.19 Å and 1 Ag at 3.21 Å, where Al had 4 Te at 2.62 Å (of which 1 Te is now 4.28 Å away), and lies 1.9 Å off the site.", "The charge 0 is stable by only 0.07 eV, which is within this method's error, so it may not be stable at all. HSE06 often makes so wide a gap too narrow, by a few tenths of an eV or, in the widest, by over 2 eV, so levels may lie further from one edge or both than is given, and one just inside the true gap may be missed."]}, "run_times": {"this_property": ["Our DFT code, r²SCAN single point, 2 runs (8 atoms): 10 s (36 k-points) and 26 s (147 k-points) on 4 vCPUs.", "Our DFT code, r²SCAN single point with band energies, 3 runs (8 atoms): from 5 s (75 k-points, bands at 4 k-points) to 17 s (36 k-points, bands at 39 k-points) on 4 vCPUs (Intel Xeon 6975P-C), summing to 30 s.", "Our DFT code, HSE06 single point with band energies (8 atoms, 75 k-points, bands at 3 k-points): 78 s on 16 vCPUs (AMD EPYC).", "Our DFT code, r²SCAN DFPT Γ-point phonons, permittivity and Born charges with their ground state (8 atoms, 75 k-points, 7×7×7 k-mesh for the density and further k-points of its own for the field's response): 43 s on 16 vCPUs (AMD EPYC).", "pydefect, finite-size charge corrections, 27 runs: 1 to 3 s each on 4 vCPUs (AMD EPYC), summing to 64 s.", "Its runs, timed or not, include those on the perfect crystal, and the semilocal search for the defect's structures."]}}